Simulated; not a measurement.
{"formula": "Y7C2Bi3", "space_group": "Cmmm", "property": "Bader charges", "method": {"name": "r²SCAN+rVV10, with Bader's analysis of the density", "program": "our DFT code", "known_error": "In our tests on over 100 crystals, our DFT code's and VASP's mean charges of an element differed by 0.01 e in the median, and by about 0.3 e at most, in perchlorates, where our DFT code's match a calculation with all the electrons."}, "notes": ["Sites are numbered by element in the order of the structure's list, and are given only where an element's atoms differ by 0.05 e or more.", "A Bader charge is not an oxidation state: in a salt it's usually smaller, and in an alloy it also counts how the atoms share the space.", "Our own script averages the atoms' charges, and gives any maximum of the density on a bond between two like atoms of a non-metal or metalloid to those atoms.", "Electrons between the atoms, as in an electride, count as an atom's unless the density has a maximum there.", "The values leave out spin–orbit coupling.", "The remaining notes are on the crystal's structure and ground state.", "r²SCAN+rVV10 can give a metal moments that are too large, or that the real one lacks, and can choose the wrong order."], "caution": "The crystal's structure or ground state is in some doubt; see the notes after the results.", "values": {"mean_charges_e": {"Y": 1.48, "C": -2.37, "Bi": -1.88}, "charges_of_unlike_sites_e": {"Y1": 1.48, "Y2": 1.36, "Y3": 1.55, "Y4": 1.54, "Bi1": -2.05, "Bi2": -1.79}, "mean_basin_volumes_Å3": {"Y": 17.8, "C": 18.9, "Bi": 44.4}}, "structure": {"cell": {"a": 4.899, "b": 25.014, "c": 4.823}, "sites": [["Y", "2a", 0, 0, 0], ["Y", "4i", 0, 0.1983, 0], ["Y", "4i", 0, 0.402, 0], ["Y", "4j", 0, 0.097, 0.5], ["C", "4i", 0, 0.0986, 0], ["Bi", "2c", 0.5, 0, 0.5], ["Bi", "4j", 0, 0.3116, 0.5]], "relaxed_in": "r²SCAN+rVV10", "starting_structure": "a calculated one from the Alexandria database"}, "ground_state": {"method": "r²SCAN+rVV10", "program": "our DFT code", "energy_above_hull_meV_per_atom": 47, "magnetic_order": "antiferromagnetic", "kind_of_order_is_decided_in_this_method": false}, "notes_on_the_results": {"notes": ["The remaining notes are on the crystal's structure and ground state.", "The magnetic order is undecided, since the lowest states are too close to rank with confidence."]}, "run_times": {"this_property": ["Our DFT code, r²SCAN+rVV10 single point with Bader charges (24 atoms, 140 k-points, spin-polarised): 2.2 min on 16 vCPUs (AMD EPYC)."]}}